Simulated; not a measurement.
{"material": "amorphous Hf₅₃Al₃₄Sr₁₃ oxynitride with 46% N", "family": "amorphous high-κ oxides", "design": {"base": "Hf", "second": "Al", "second_percent": 34, "third": "Sr", "third_percent": 13, "fourth": null, "fourth_percent": 0, "nitrogen": 46}, "nominal_atomic_percent": {"Al": 14.27, "Hf": 22.25, "N": 26.69, "O": 31.33, "Sr": 5.46}, "method": "One cell of this glass, which learned potentials quenched from the melt and DFT then relaxed. One cell's values scatter about the glass's. Springs kept the hot anions from pairing. So fast a quench leaves more disorder than a real glass has, and the composition may really crystallise or unmix. VASP then calculated the cells in r²SCAN+rVV10 at one k-point, without spin. A learned potential proposes how the ions follow a strain or a field, and directions in which it slides are pinned. That can leave one cell's modulus a fifth too high. The moduli are Voigt's averages, an upper bound. Neighbours are counted within 1.32 times the cation's usual distance to its three nearest anions, and their means are over the cations. The mean bond length averages each kind of bond's median. The formation energy is from the elements' crystals and molecules, with no correction. The electrons' responses are plain r²SCAN's. The spectrum is of independent electrons on a finer mesh, with the empty bands raised by HSE06's shift. Tauc's line is fitted where α is 30,000 to 200,000 per cm, and no gap is given where it ends well below the cells' lowest transitions. The index is at 633 nm, from ε∞ in a finite field, with that spectrum's dispersion.", "check_against_measurements": {"summary": "Against measurements on dense films and bulk glasses of oxides and oxynitrides, this method's mean error, and its root-mean-square error in a change, were: density 1% low and 5% (45 cases); Young's modulus 18% low and 21% (29 cases); index 1% high and 3% (34 cases); dielectric constant κ 3% low and 37% (76 cases); Tauc gap 13% low and 23% (31 cases, and 1 with no value). Over amorphous materials of all sorts, they were 1% high and 2% for 50 bond lengths, and 1% high and 13% for 53 coordination numbers. No formation energy or thermal conductivity was compared.", "properties": {"density": {"bar": "met", "least_change_taken_as_resolved": "12%"}, "Young's modulus": {"bar": "missed, with an error in a change of 21% (23% among films), against a bar of 11% and 64% for predicting no change", "least_change_taken_as_resolved": "26%"}, "refractive index": {"bar": "missed, with an error in a change of 4.1% among films, against a bar of 3.5% and 19% for predicting no change", "least_change_taken_as_resolved": "7%"}, "dielectric constant κ": {"bar": "missed, with an error in a change of 37% (45% among films), against a bar of 15% and 90% for predicting no change", "least_change_taken_as_resolved": "57%"}, "Tauc gap": {"bar": "missed, with an error in a change of 23%, against a bar of 9% and 39% for predicting no change", "least_change_taken_as_resolved": "26%"}, "mean bond length": {"bar": "missed, with an error in a change of 2.7% among films, against a bar of 2% and 22% for predicting no change", "least_change_taken_as_resolved": "4%"}, "mean coordination number": {"bar": "missed, with an error in a change of 13% (15% among films), against a bar of 10% and 69% for predicting no change", "least_change_taken_as_resolved": "17%"}}}, "atoms_in_the_cell": {"Al": 14, "Hf": 21, "N": 26, "O": 30, "Sr": 6}, "density_g_per_cm3": 7.269, "youngs_modulus_gpa": 168.267, "mean_coordination": 5.463, "mean_bond_length_angstrom": 2.16, "formation_energy_ev_per_atom": -2.56, "bulk_modulus_gpa": 125.825, "shear_modulus_gpa": 65.878, "failures": [], "structure_from_the_learned_potential": {"cubic_cell_side_angstrom": 10.805, "positions_angstrom": {"Al": [[2.423, 3.682, 9.675], [2.848, 2.723, 6.864], [9.499, 5.148, 2.517], [9.316, 7.486, 4.782], [2.819, 9.974, 7.504], [0.692, 8.914, 5.714], [4.483, 8.579, 9.284], [5.329, 2.738, 9.587], [3.248, 1.152, 9.627], [3.252, 9.878, 4.617], [3.451, 6.134, 0.071], [3.82, 4.119, 4.022], [3.494, 7.446, 5.457], [8.288, 3.694, 10.591]], "Hf": [[1.483, 7.015, 2.764], [6.654, 6.316, 10.302], [0.504, 1.199, 6.202], [10.566, 1.523, 10.414], [10.123, 9.23, 8.495], [8.601, 10.646, 5.219], [0.367, 10.698, 3.061], [6.206, 8.416, 6.622], [8.197, 1.216, 8.302], [6.537, 6.121, 4.199], [1.722, 6.798, 8.269], [8.127, 5.821, 7.261], [6.186, 10.198, 3.418], [5.198, 3.796, 1.442], [10.525, 3.855, 8.138], [0.877, 5.088, 5.221], [4.763, 7.961, 1.673], [8.204, 1.393, 1.832], [3.92, 1.013, 2.062], [8.205, 8.101, 2.139], [10.132, 6.011, 10.489]], "N": [[10.241, 1.13, 1.577], [8.366, 6.862, 0.492], [10.16, 1.814, 8.086], [6.668, 9.873, 5.367], [3.714, 2.966, 8.524], [6.379, 4.057, 10.393], [1.26, 4.93, 8.969], [1.152, 3.223, 6.367], [3.846, 9.107, 6.259], [0.143, 5.856, 1.577], [4.448, 1.737, 0.103], [1.477, 10.342, 4.883], [2.326, 5.233, 3.808], [0.333, 7.255, 4.974], [5.471, 4.714, 3.331], [3.472, 6.969, 9.186], [0.047, 7.564, 9.4], [8.786, 4.917, 9.107], [8.24, 7.605, 6.303], [2.831, 7.317, 1.278], [4.454, 0.31, 3.987], [8.521, 6.399, 3.473], [3.362, 10.15, 9.262], [10.146, 1.157, 4.584], [6.349, 8.001, 3.034], [5.634, 8.13, 10.663]], "O": [[9.148, 9.122, 3.883], [3.987, 3.324, 5.641], [8.334, 1.801, 10.43], [5.173, 6.857, 5.595], [7.028, 4.871, 5.916], [2.061, 0.4, 2.035], [4.821, 9.991, 1.658], [10.129, 9.954, 6.515], [7.615, 0.926, 3.717], [7.834, 1.389, 6.379], [6.268, 2.112, 1.882], [6.476, 6.555, 8.266], [3.581, 2.945, 2.655], [10.306, 3.545, 10.479], [8.565, 3.787, 1.672], [5.747, 9.326, 8.255], [1.737, 2.049, 10.139], [3.14, 4.405, 0.297], [3.164, 8.181, 3.856], [8.346, 10.135, 8.772], [0.158, 10.456, 9.708], [1.338, 8.868, 7.427], [9.854, 4.932, 6.548], [7.699, 10.18, 1.639], [2.534, 6.264, 6.442], [0.481, 8.83, 2.325], [5.106, 5.903, 0.879], [6.258, 1.661, 8.576], [2.561, 0.918, 7.028], [10.4, 4.298, 3.836]], "Sr": [[5.323, 0.979, 6.313], [1.222, 3.506, 2.024], [1.684, 9.225, 0.235], [4.745, 5.124, 7.325], [8.478, 3.182, 4.81], [6.244, 10.535, 10.434]]}}, "structure_relaxed_by_dft": {"cubic_cell_side_angstrom": 10.788, "positions_angstrom": {"Al": [[2.424, 3.688, 9.659], [2.843, 2.719, 6.856], [9.475, 5.12, 2.522], [9.307, 7.475, 4.763], [2.827, 9.954, 7.497], [0.698, 8.901, 5.71], [4.492, 8.561, 9.272], [5.311, 2.732, 9.569], [3.234, 1.163, 9.595], [3.244, 9.863, 4.601], [3.465, 6.12, 0.067], [3.816, 4.112, 4.013], [3.488, 7.421, 5.431], [8.265, 3.691, 10.558]], "Hf": [[1.471, 6.982, 2.745], [6.65, 6.325, 10.272], [0.506, 1.186, 6.196], [10.544, 1.516, 10.387], [10.131, 9.21, 8.483], [8.585, 10.6, 5.226], [0.341, 10.666, 3.059], [6.166, 8.407, 6.605], [8.168, 1.191, 8.304], [6.537, 6.112, 4.193], [1.74, 6.789, 8.256], [8.122, 5.845, 7.248], [6.179, 10.219, 3.393], [5.171, 3.792, 1.427], [10.5, 3.855, 8.137], [0.871, 5.075, 5.225], [4.752, 7.932, 1.7], [8.188, 1.43, 1.823], [3.91, 1.017, 2.048], [8.198, 8.113, 2.123], [10.128, 5.989, 10.479]], "N": [[10.223, 1.144, 1.576], [8.365, 6.853, 0.489], [10.13, 1.813, 8.083], [6.644, 9.869, 5.34], [3.704, 2.96, 8.508], [6.361, 4.052, 10.365], [1.26, 4.937, 8.973], [1.142, 3.234, 6.399], [3.844, 9.077, 6.246], [0.14, 5.807, 1.585], [4.423, 1.74, 0.096], [1.473, 10.323, 4.865], [2.32, 5.22, 3.794], [0.342, 7.237, 4.976], [5.46, 4.713, 3.317], [3.497, 6.946, 9.169], [0.071, 7.548, 9.39], [8.745, 4.937, 9.09], [8.224, 7.633, 6.272], [2.817, 7.294, 1.264], [4.44, 0.321, 3.98], [8.51, 6.389, 3.46], [3.366, 10.136, 9.254], [10.13, 1.158, 4.588], [6.351, 7.994, 3.043], [5.631, 8.124, 10.66]], "O": [[9.158, 9.115, 3.861], [3.98, 3.314, 5.629], [8.317, 1.794, 10.418], [5.158, 6.832, 5.567], [7.013, 4.87, 5.925], [2.042, 0.402, 2.039], [4.8, 9.962, 1.66], [10.131, 9.951, 6.512], [7.637, 0.925, 3.713], [7.814, 1.364, 6.379], [6.205, 2.053, 1.897], [6.456, 6.593, 8.232], [3.569, 2.943, 2.652], [10.257, 3.561, 10.436], [8.525, 3.754, 1.677], [5.744, 9.327, 8.241], [1.718, 2.067, 10.11], [3.164, 4.391, 0.297], [3.171, 8.164, 3.833], [8.339, 10.091, 8.766], [0.183, 10.445, 9.694], [1.345, 8.85, 7.427], [9.84, 4.948, 6.541], [7.697, 10.16, 1.633], [2.538, 6.246, 6.428], [0.463, 8.793, 2.301], [5.115, 5.902, 0.881], [6.24, 1.657, 8.565], [2.563, 0.911, 7.019], [10.374, 4.282, 3.845]], "Sr": [[5.322, 0.993, 6.292], [1.212, 3.465, 2.026], [1.702, 9.239, 0.256], [4.756, 5.102, 7.3], [8.457, 3.156, 4.827], [6.23, 10.524, 10.431]]}}, "run_times": ["melt and quench on the learned potential PET-MAD-S 1.6 (with VASP's single points, to correct its pressure), 6 runs (97 to 98 atoms): 6,287 to 7,925 s each on 4 vCPUs (AMD EPYC).", "r²SCAN+rVV10 relaxation in VASP, 6 runs (97 to 98 atoms): 258 to 473 s each on 16 vCPUs (AMD EPYC, Intel Xeon).", "r²SCAN response to a field in VASP, 4 runs (97 to 98 atoms): 763 to 1,381 s each on 16 vCPUs (AMD EPYC).", "r²SCAN+rVV10 force constants in VASP, 4 runs (97 to 98 atoms): 542 to 1,063 s each on 16 vCPUs (AMD EPYC, Intel Xeon).", "r²SCAN+rVV10 elastic constants in VASP, 6 runs (97 to 98 atoms): 796 to 1,650 s each on 16 vCPUs (AMD EPYC, Intel Xeon).", "HSE06 levels in VASP, 4 runs (97 to 98 atoms): 95 to 264 s each on 16 vCPUs (AMD EPYC, Intel Xeon).", "r²SCAN optical spectrum in VASP, 4 runs (97 to 98 atoms): 321 to 534 s each on 16 vCPUs (AMD EPYC)."]}